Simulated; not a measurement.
{"formula": "Ti2Te3", "space_group": "P-31c", "property": "relaxed structure and formation energy", "method": {"name": "r²SCAN+rVV10", "program": "dft", "known_error": "On compounds with a large volume per atom in our tests, it missed measured formation enthalpies by 0.06 eV per atom and volumes by 1.7% on average. Its competing phases and elements may have used any of our builds. Put on one zero, their energies agreed within 0.13 meV per atom in nine of ten, but about one magnetic run in fifty ended in another state."}, "notes": ["A learned potential took the relaxation's first steps, and DFT finished it. No distortion of lower symmetry was looked for, except any that an order of spins or orbitals brings, so the crystal may be unstable against one.", "The values with spin–orbit coupling rest on a further run, with no atom moved and the spins started along c. All the others leave it out.", "The hull is built from a list of measured and predicted phases of these elements, in the same method. Most of those were relaxed by a learned potential and then loosely by DFT, which in a few left the potential's cell as it was.", "In our tests the cohesive energies of 22 transition metals missed by 0.4 eV per atom on average, and a compound carries its elements' errors in proportion.", "The states at the Fermi level are averaged over about 0.1 eV.", "A label such as Ti1 counts that element's sites, in the structure's order.", "The formation energy is relative to ω-Ti (lower in r²SCAN+rVV10 than its usual form) and trigonal Te.", "r²SCAN+rVV10 can give a metal moments that are too large, or that the real one lacks, and can choose the wrong order."], "caution": "Some of these results are doubtful; see the notes after them.", "values": {"formation_energy_eV_per_atom": -0.866, "energy_above_hull_meV_per_atom": 4, "cohesive_energy_eV_per_atom": 4.34, "band_gap_eV": 0.0, "states_at_fermi_level_per_eV_per_atom": 0.46, "unenhanced_sommerfeld_coefficient_mJ_per_K2_per_mol_of_atoms": 1.09, "density_g_per_cm3": 6.32, "volume_Å3_per_atom": 25.14, "magnetic_order": "ferromagnetic", "kind_of_order_is_decided_in_this_method": false, "net_moment_μB_per_formula_unit": 0.87, "formation_energy_with_spin_orbit_eV_per_atom": -0.86, "band_gap_with_spin_orbit_eV": 0.0, "states_at_fermi_level_with_spin_orbit_per_eV_per_atom": 0.47, "dimensions_of_bonding": 3, "is_polar": false, "nearest_neighbours_Å": {"Ti–Te": 2.77}, "neighbours": {"Ti1": "6 Te at 2.78 Å [TiTe₆ octahedron]", "Ti2": "6 Te at 2.77 Å and 2 Ti at 3.02 Å [TiTe₆ octahedron, angles 86 to 93°]", "Ti3": "6 Te (3 at 2.78 and 3 at 2.83 Å) and 1 Ti at 3.02 Å [TiTe₆ octahedron, angles 85 to 93°]", "Te": "4 Ti (1 at 2.77, 2 at 2.78 and 1 at 2.83 Å)"}, "lowest_mixture_of_other_formulas": [{"formula": "Ti5Te8", "space_group": "C2/m", "share_of_atoms": 0.65, "formation_energy_eV_per_atom": -0.867, "structure_is_from": "the Materials Project"}, {"formula": "Ti3Te4", "space_group": "C2/m", "share_of_atoms": 0.35, "formation_energy_eV_per_atom": -0.875, "structure_is_from": "the Materials Project"}], "energy_above_that_mixture_meV_per_atom": 4}, "structure": {"cell": {"a": 6.793, "c": 12.579}, "sites": [["Ti", "2b", 0, 0, 0], ["Ti", "2c", "1/3", "2/3", 0.25], ["Ti", "4f", "1/3", "2/3", 0.0096], ["Te", "12i", 0.011, 0.3362, 0.6302]], "relaxed_in": "r²SCAN+rVV10", "before_relaxation": {"source": "a guess, made by putting other elements into another crystal's structure, and relaxing or resizing it with learned potentials", "space_group": "P-31c", "cell": {"a": 6.794, "c": 12.831}, "sites": [["Ti", "2b", 0, 0, 0], ["Ti", "2c", "1/3", "2/3", 0.25], ["Ti", "4f", "1/3", "2/3", 0.0084], ["Te", "12i", 0.01, 0.3357, 0.6286]]}}, "notes_on_the_results": {"notes": ["Through its 6 Te, Ti1 shares edges with 6 Ti, and corners with 6 Ti (Ti–Te–Ti 130°). Through its 6 Te, Ti2 shares faces with 2 Ti, and corners with 12 Ti (Ti–Te–Ti 130 to 131°). Through its 6 Te, Ti3 shares a face with 1 Ti, edges with 6 Ti, and corners with 3 Ti (Ti–Te–Ti 131°).", "Another structure of this formula, one from the Materials Project in space group R-3, lies 1 meV per atom above the crystal, which counts as a tie, and has nearly the same volume.", "The relaxed crystal is itself among the listed phases, one built by analogy with a form of Ti₂Se₃.", "The magnetic order is undecided, since the lowest states are too close to rank with confidence."]}, "run_times": {"relaxation_and_ground_state": ["The learned potential PET-MAD, first guess at the structure, which DFT may not use (20 atoms): 12 s on 4 vCPUs (AMD EPYC).", "r²SCAN+rVV10 single point (20 atoms, 32 k-points, spin-polarised): 56 s on 4 vCPUs (Intel Xeon).", "r²SCAN+rVV10 single point, 26 runs: from 7 s (20 atoms, 144 k-points, light settings) to 12 min (80 atoms, 64 k-points, spin-polarised) on 16 vCPUs, summing to 52 min.", "r²SCAN+rVV10 relaxation, 4 runs (spin-polarised): from 66 s (20 atoms, 75 k-points, 6 steps) to 7.1 min (40 atoms, 128 k-points, 5 steps) on 16 vCPUs, summing to 20 min.", "r²SCAN+rVV10 single point (20 atoms, 144 k-points, spin-polarised, light settings): 5.3 min on 16 vCPUs (AMD EPYC).", "r²SCAN+rVV10 single point with band energies (20 atoms, 256 k-points, bands at 72 k-points, spin-polarised): 1.7 min on 16 vCPUs (Intel Xeon).", "r²SCAN+rVV10 single point with density of states (20 atoms, 48 k-points, 384-point k-mesh for the density of states, spin-polarised): 35 s on 16 vCPUs (Intel Xeon).", "r²SCAN+rVV10+SOC single point with density of states (20 atoms, 48 k-points, 384-point k-mesh for the density of states): 2.9 min on 16 vCPUs (Intel Xeon).", "Together these used 22 vCPU-hours."]}}